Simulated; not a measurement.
{"formula": "AuAsTe", "space_group": "P-1", "property": "Bader charges", "method": {"name": "r²SCAN+rVV10, with Bader's analysis of the density", "program": "our DFT code", "known_error": "In our tests on over 100 crystals, our DFT code's and VASP's mean charges of an element differed by 0.01 e in the median, and by about 0.3 e at most, in perchlorates, where our DFT code's match a calculation with all the electrons."}, "notes": ["A Bader charge is not an oxidation state: in a salt it's usually smaller, and in an alloy it also counts how the atoms share the space.", "Our own script averages the atoms' charges, and gives any maximum of the density on a bond between two like atoms of a non-metal or metalloid to those atoms.", "Electrons between the atoms, as in an electride, count as an atom's unless the density has a maximum there.", "The values leave out spin–orbit coupling."], "structure": {"cell": {"a": 4.057, "b": 6.185, "c": 6.547, "alpha": 104.95, "beta": 97.78, "gamma": 100.66}, "sites": [["Au", "2i", 0.0514, 0.2216, 0.4491], ["As", "2i", 0.5222, 0.9259, 0.7998], ["Te", "2i", 0.3632, 0.6552, 0.252]], "relaxed_in": "r²SCAN+rVV10", "starting_structure": "a calculated one from the Alexandria database"}, "values": {"mean_charges_e": {"Au": -0.2, "As": 0.1, "Te": 0.1}, "mean_basin_volumes_Å3": {"Au": 22.5, "As": 22.8, "Te": 31.2}}, "ground_state": {"method": "r²SCAN+rVV10", "program": "our DFT code", "energy_above_hull_meV_per_atom": 70, "magnetic_order": "none"}, "run_times": {"this_property": ["Our DFT code, r²SCAN+rVV10 single point with Bader charges (6 atoms, 672 k-points): 14 s on 16 vCPUs (AMD EPYC)."]}}